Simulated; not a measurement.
{"formula": "HoCuS2", "space_group": "Pnma", "property": "point defect", "of": {"defect": "interstitial H"}, "method": {"name": "r²SCAN supercell at one k-point, searched from several starting structures in PBEsol, corrected for its size, and set against HSE06's band edges", "program": "VASP 6.6.1, with our DFT code for the band edges and the permittivity, and pydefect 0.10.1 for the correction", "known_error": "Hydrogen's levels were 0.07 eV from measured ones on average in eight semiconductors; formation energies were 0.5 eV off for Schottky and Frenkel pairs, nearly all in halides, and a like calculation of neutral oxygen vacancies was 0.8 eV off."}, "notes": ["Charges from +1 to −3 were calculated, in a supercell of 64 atoms whose images lie 10.0 Å apart. There, at one mean-value k-point, away from Γ, VASP relaxed 19 defect structures with PBEsol, and then, with r²SCAN, the best at each charge that the defect held. A relaxation stops, often at its first step in the second functional, once it is predicted to gain under 4 meV more in the first or 8 meV in the second, and that gain is counted. One that runs out of steps may have up to 50 meV left. The size correction (after Kumagai and Oba) uses a static permittivity of 13.4 to 16.3 by axis.", "Aligned by the mean electrostatic potential, HSE06's valence-band top lies 0.63 eV below r²SCAN's, and its conduction-band bottom 0.09 eV above r²SCAN's, whose gap is 1.90 eV with the supercell's settings. The 4f electrons of Ho are held in the core, so any band edge, level or trapping that they would bring is left out. Unless it is said below, a deep level stays put while those edges move, so its depth changes by that edge's shift.", "H₂ is taken as no richer than at 1000 K and 1 bar, and all else is at 0 K. Steam and hydrogen's other gaseous compounds are counted only as solids at 0 K, so in a crystal that hydrogen reduces easily the true formation energy is higher.", "Only its likeliest places were calculated, so a lower one may have been missed. Only the nearest neighbours are listed, so longer bonds may be left out. HSE06 often makes so wide a gap too narrow, by a few tenths of an eV or, in the widest, by over 2 eV, so levels may lie further from one edge or both than is given, and one just inside the true gap may be missed. The edges' error also passes into the formation energies of charged states, and of those with a shallow or localised carrier.", "The remaining notes are on the crystal's structure and ground state.", "Ho is calculated as trivalent, with its 4f electrons held in the core, so their moment and levels are left out. Its PAW file is pslibrary's, regenerated with an added f projector that was set by agreement with VASP.", "r²SCAN puts Cu's and Ag's filled d levels too high, so such a compound's gap is typically 0.6 to 1.1 eV too narrow, and can close."], "caution": "Some of these results are doubtful; see the notes after them.", "values": {"host_band_gap_eV": 2.63, "stable_charges": [1, -1], "transition_levels": [{"charges": "+1/-1", "above_valence_band_eV": 1.6, "below_conduction_band_eV": 1.03}], "formation_energy_with_fermi_level_at_valence_band_top_eV": {"+1": 0.38, "0": 2.41, "-1": 3.58, "-2": 6.67}, "formation_energy_with_fermi_level_in_mid_gap_eV": 1.69, "growth_for_these_energies": {"favours_the_defect": "most", "chemical_potentials_from_elements_at_0_K_eV": {"H": -0.71}, "in_equilibrium_with": ["H₂ gas at 1000 K and 1 bar"]}, "capture_of_a_carrier": {"charge_before": 0, "captures": "electron", "zero_phonon_line_eV": 1.47, "relaxation_energy_eV": 0.45, "mean_phonon_energy_meV": 64, "huang_rhys_factor": null, "classical_barrier_to_nonradiative_capture_eV": 0.58, "emission_peak_if_radiative_eV": 1.02, "emission_width_at_300_K_eV": 0.43}}, "structure": {"cell": {"a": 13.345, "b": 3.925, "c": 6.225}, "sites": [["Ho", "4c", 0.1342, 0.25, 0.0009], ["Cu", "4c", 0.4562, 0.25, 0.1225], ["S", "4c", 0.2965, 0.25, 0.258], ["S", "4c", 0.4606, 0.25, 0.7452]], "relaxed_in": "r²SCAN", "starting_structure": "a measured one from the Crystallography Open Database"}, "ground_state": {"method": "r²SCAN", "program": "our DFT code", "energy_above_hull_meV_per_atom": 0, "magnetic_order_without_4f_moments": "none"}, "notes_on_the_results": {"notes": ["The level (+1/−1) takes more than one electron at once (negative U), and there the charge 0 lies 0.43 eV higher.", "At a charge of +1, it has 1 S at 1.38 Å, and one Cu atom has moved 0.8 Å away from it. At a charge of −1, it has 1 Cu at 1.89 Å and 3 Ho at 2.14 to 2.21 Å.", "At a charge of 0 the defect can capture an electron from the conduction-band bottom, which frees 1.47 eV. The atoms then move, by 3.8 amu^½ Å in mass-weighted distance, and give 0.45 eV to phonons, so the emission peaks at 1.02 eV. Of that relaxation, 0.12 eV is the correction for the cell's size, mostly for the ions' polarisation beyond it. The motion and its forces are only those within the cell. By the forces that set off that motion, the phonons' mean energy is 64 meV, and so the Huang–Rhys factor is 7.0. That makes the band 0.40 eV wide at half its height in the cold, and 0.43 eV at 300 K. The two states' parabolas cross 0.58 eV up, which is the classical barrier to capture without light. Any error in HSE06's gap passes into these energies. This capture is at the level (0/−1), 1.16 eV above the valence-band top and 1.47 eV below the conduction-band bottom. That isn't among the levels above, since the state at a charge of 0 misses being stable by 0.43 eV where it comes nearest. In that state, with one unpaired electron, it has 1 Cu at 1.61 Å and 3 Ho at 2.25 to 2.36 Å. Stiff modes rule the phonons' mean energy, and far softer ones the atoms' motion, so that Huang–Rhys factor can't be trusted. In our tests in GaN, this method's emission peaks were 0.15 to 0.9 eV too low.", "With the Fermi level at the valence-band top, the formation energy is 9.91 eV at a charge of −3. By these runs that charge is never stable, and in a larger cell the defect may not keep it."]}, "run_times": {"this_property": ["Our DFT code, r²SCAN single point (16 atoms, 30 k-points): 13 s on 4 vCPUs (AMD EPYC).", "Our DFT code, HSE06 single point with band energies (16 atoms, 30 k-points, bands at 4 k-points): 3.0 min on 16 vCPUs (AMD EPYC).", "Our DFT code, r²SCAN single point with band energies (16 atoms, 64 k-points, bands at 4 k-points): 20 s on 4 vCPUs (AMD EPYC).", "Our DFT code, r²SCAN DFPT Γ-point phonons, permittivity and Born charges with their ground state (16 atoms, 48 k-points, 384-point k-mesh for the field's response in a reduced basis): 8.2 min on 16 vCPUs (AMD EPYC).", "pydefect, finite-size charge corrections, 26 runs: 2 to 3 s each on 4 vCPUs, summing to 60 s.", "Its runs, timed or not, include those on the perfect crystal, and any on an element, but not those behind its hull of competing phases."]}}